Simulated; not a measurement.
{"formula": "Na2CoTe2F", "space_group": "P-3m1", "property": "plasma frequency and Fermi velocity", "method": {"name": "r²SCAN", "program": "The DFT code and BoltzTraP2 26.3.1", "known_error": "In our tests on 28 metals, its plasma frequencies missed the measured ones by 13% in the median and were mostly too high, most of all in the magnets Fe and FeSn, at 1.7 and 2.6 times the measured."}, "notes": ["BoltzTraP2 interpolated the bands from 231 irreducible k-points. The sums over the Fermi surface are at 300 K, without spin–orbit coupling. The plasma frequency is Drude's, unscreened. All electrons are taken to have one mean free path λ, which isn't calculated. Correlations that make electrons heavier are left out.", "The remaining notes are on the crystal's structure and ground state.", "r²SCAN puts the magnetic metals Cr, Fe and Co too low in energy beside many of their compounds, so this crystal's energy above the hull may be too high."], "caution": "Some of these results are doubtful; see the notes after them.", "structure": {"cell": {"a": 3.797, "c": 19.369}, "sites": [["Na", "1a", 0, 0, 0], ["Na", "1b", 0, 0, 0.5], ["Na", "2d", "1/3", "2/3", 0.1181], ["Co", "2d", "1/3", "2/3", 0.6912], ["Te", "2c", 0, 0, 0.2396], ["Te", "2d", "1/3", "2/3", 0.3781], ["F", "2d", "1/3", "2/3", 0.942]], "relaxed_in": "r²SCAN", "starting_structure": "a calculated one, made by putting other elements into a structure from the Materials Project or the Crystallography Open Database and relaxing it with the learned potential PET-OMat"}, "values": {"plasma_frequency_eV": 0.88, "rms_fermi_velocity_1e5_m_per_s": 1.89, "resistivity_times_mean_free_path_1e-16_ohm_m2": 129, "lowest_plasma_frequency_eV": 0.02, "highest_plasma_frequency_eV": 1.08, "resistivity_times_mean_free_path_along_best_axis_1e-16_ohm_m2": 86.3, "resistivity_times_mean_free_path_along_worst_axis_1e-16_ohm_m2": null}, "ground_state": {"method": "r²SCAN", "program": "dft", "energy_above_hull_meV_per_atom": 120, "magnetic_order": "none"}, "notes_on_the_results": {"notes": ["The plasma frequency is 1.08 eV in the ab plane and 0.02 along c, with a root mean square of 0.88. On their own k-mesh, these sums have 0.17 states per eV and atom at the Fermi level.", "The resistivity times λ is 86.3 × 10⁻¹⁶ Ω m² in the ab plane and over 100000 along c, with a harmonic mean of 129. A product of over 999 isn't given as a value, since it is only rough, and the k-mesh's noise can make it far too low.", "A plasma frequency under 0.2 eV may be mostly the k-mesh's noise.", "In this method it has few carriers, whose number rests on a slight overlap of the bands, so these figures are only rough.", "The remaining notes are on the crystal's structure and ground state.", "The ground state's bands, in r²SCAN, touch or overlap only slightly, and that functional can close a real gap.", "Spin–orbit coupling takes the ground state's density of states at the Fermi level from 0.15 to 0.19 per eV per atom."]}, "run_times": {"this_property": ["r²SCAN single point with band energies (12 atoms, 225 k-points, bands at 38 k-points): 32 s on 4 vCPUs (Intel Xeon).", "r²SCAN single point with band energies, 4 runs (12 atoms, 225 k-points): from 11 s (bands at 101 k-points) to 26 s (bands at 320 k-points) on 16 vCPUs (Intel Xeon), summing to 85 s.", "BoltzTraP2, band interpolation and Boltzmann transport, 3 runs (12 atoms, 8 bands): from 3 s (38 irreducible k-points) to 3 s (231 irreducible k-points) on 4 vCPUs (Intel Xeon), summing to 9 s.", "Together these used 25 vCPU-minutes."]}}